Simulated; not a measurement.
{"formula": "RbHgF3", "space_group": "Pm-3m", "property": "barrier to an ion's migration", "of": {"ion": "F", "charge": -1, "mechanism": "interstitial", "path": "the easiest"}, "method": {"name": "HSE06 in a supercell, on paths from nudged elastic bands in the learned potential PET-MAD", "program": "The DFT code, with UPET 0.3.1 and ASE 3.30 for the paths", "known_error": "In our tests on 21 barriers of charged defects in insulators, nearly all of them vacancies, HSE06 missed the measured one by 0.16 eV on average and was too low in 17, where r²SCAN missed by 0.13 eV."}, "notes": ["The barrier is the least energy, above the lowest form of one isolated interstitial, at which the hops that were found join into an endless path. The energy to make the interstitial, its binding to other defects, and zero-point motion are left out.", "The potential's own figures, the hops' lengths and the size corrections come from structures that the learned potential PET-MAD relaxed and DFT didn't. The potential was trained on r²SCAN, and has no notion of charge.", "Each energy has its own size correction, for the strain between the defect and its periodic copies, which the potential finds in a cell of 320 atoms.", "HSE06 samples the supercell's whole zone with one special k-point.", "The search follows a limited number of forms and hops, and can miss a lower path.", "Fixed settings of the search for hops, unless a run says otherwise: BFGS relaxes the defect's forms to 0.015 eV/Å or for 150 steps, whichever comes first. Each hop is first relaxed halfway along, in up to 5 of the roomiest ways past the atoms in between. Only hops that may bear on a barrier, and a few more, get a band, by one of those ways. Another way gets one only if its middle lies below that band's top, so a lower way can be missed. A band starts with 5 to 9 images between its ends, and has springs of 1 eV/Å² and the improved tangent. FIRE moves it to 0.3 eV/Å or for 25 steps, and then, with its top image climbing and looser limits for the others, to 0.04 eV/Å or for 80 steps. A band that passes a resting place is split there. A top image that hasn't settled is then moved on its own, by BFGS. A hop is given up if its ends relax to other places, if over 0.12 eV/Å is left on its top image, or if an atom jumps over 2.2 Å between images. In a larger cell BFGS relaxes each form and saddle to 0.01 eV/Å or for 110 steps, with a saddle kept from moving along its unstable mode, or along its band if none is found. It counts as lost there if its fastest atom's distance to one of its 4 nearest neighbours changes by over 0.3 Å. Any band still running 120 minutes into the search is stopped, and so is any relaxation at 180 minutes.", "Fixed settings of the denser bands in PET-MAD: up to 12 hops that still have no saddle, and may decide the easiest path or the barrier that was asked for, get such bands from two starts, and keep the lower. Those have 7 to 35 images between their ends, whatever number the run has set, and springs of 5 eV/Å². FIRE moves them whole for up to 250 steps, and only then do their top images climb, by BFGS. They are given up 220 minutes into the search, and in this potential the search's other two limits on time are 180 minutes longer than usual.", "Fixed settings of DFT's correction of a hop: it takes up to 10 quasi-Newton steps, which start from the potential's force constants and move no atom over 0.2 Å. They end once the next is predicted to change the energy by under 0.02 eV, or 0.06 after the last that is allowed, and that change is added. A saddle whose first forces reach 0.15 eV/Å (rms) is also tested by a step off it, if any step is left. HSE06 takes its own such steps after the semilocal functional's, from that one's geometry and force constants wherever it has settled the cell.", "The values leave out spin–orbit coupling.", "The remaining notes are on the crystal's structure and ground state.", "A real form can lie above another if it is made at high pressure or temperature. DFT can also misrank two forms, as r²SCAN puts rutile above anatase, and hcp Co above bcc.", "The gap of a halide in r²SCAN is typically 25 to 35% too narrow, by our tests.", "With spin–orbit coupling a gap in r²SCAN is usually too narrow, so it needn't be nearer the real one than the gap without."], "caution": "Some of these results are doubtful; see the notes after them.", "values": {"barrier_eV": 0.08, "path_crosses_the_crystal": "in the bc plane", "hops_calculated_in_DFT": [{"between": "two like forms of the interstitial", "atoms_move_by_Å": [1.34, 1.14, 1.14], "saddle_above_the_lowest_form_eV": 0.08}], "neighbours_of_the_ion_that_moves_farthest": {"at_the_limiting_saddle": "1 Hg at 2.23 Å and 2 Rb at 2.66 Å", "nearest_other_atom_there": "F at 2.70 Å", "nearest_Hg_there_had_they_not_moved": "2.47 Å"}, "size_correction_in_the_barrier_eV": -0.02, "by_the_learned_potential_alone": {"barrier_eV": 0.09, "energies_along_the_limiting_hop_without_size_correction_eV": [0.01, 0.03, 0.07, 0.11, 0.11, 0.06, 0.02], "limiting_hop_bows_by_Å": 0.0}}, "structure": {"cell": {"a": 4.539}, "sites": [["Rb", "1a", 0, 0, 0], ["Hg", "1b", 0.5, 0.5, 0.5], ["F", "3c", 0, 0.5, 0.5]], "relaxed_in": "r²SCAN", "starting_structure": "a measured one from the Crystallography Open Database"}, "ground_state": {"method": "r²SCAN", "program": "dft", "energy_above_hull_meV_per_atom": 11, "magnetic_order": "none"}, "notes_on_the_results": {"notes": ["The supercell has 80 atoms and repeats every 12.8 Å, with the crystal's lattice held. The interstitial is made by adding F⁻, against a uniform background charge, so no polaron goes with it. The lattice is r²SCAN's, and HSE06's own could give another barrier. The potential has no notion of charge, so its own energies may be those of another charge.", "In PET-MAD the perfect supercell is slightly unstable: relaxed from small random shifts, its atoms end up to 0.37 Å from their sites, and its energy falls by 7.1 meV per atom, or 0.57 eV in all. The hops are those of the distorted supercell, with one of each kind standing for the rest.", "As the potential relaxes it, without DFT, the interstitial is a pair of F atoms 2.45 Å apart, in place of one on a site of F.", "For comparison, r²SCAN by the DFT code puts the limiting saddle 0.08 eV above the same form of the interstitial, with the same correction for the cell's size, where HSE06 has 0.08.", "On the interstitial as r²SCAN had relaxed it, HSE06 found forces of 0.03 eV/Å (rms), and took 1 step, which moved atoms by up to 0.09 Å. On the saddle as r²SCAN had relaxed it, HSE06 found forces of 0.04 eV/Å (rms), and took 1 step, which moved atoms by up to 0.06 Å.", "Of 5 candidate hops, the potential has a finished band for 2. The search dropped 3 of the 5 beforehand, for lying over about 5 eV halfway or for sliding to another resting place. With no correction for the cell's size, it has the limiting hop's top at 0.11 eV. The lowest hop that this calculation left to the potential is one in which the interstitial only turns in place, 2 atoms moving by 1.88 and 1.61 Å, with its top at 0.31 eV.", "HSE06's barrier was sought only for the easiest path. In the semilocal functional, the easiest path takes 0.08 eV, and joining hops into one network in all three directions takes 0.25 eV, by a calculation that rests partly on structures which only the potential relaxed.", "In the supercell the potential has 0.11 eV for the saddle that limits its own easiest path, and on the same structures, with no atom moved, a second potential, PET-OMat, has 0.11 eV.", "The remaining notes are on the crystal's structure and ground state.", "The crystal lies 11 meV per atom above another structure of this formula, one built by analogy with a form of KCdF₃, in space group Pnma."]}, "run_times": {"this_property": ["HSE06 single point, 5 runs: from 5 s (5 atoms, 54 k-points) to 80 s (81 atoms, 1 k-point, charged cell) on 16 vCPUs (AMD EPYC), summing to 5.3 min.", "The learned potential PET-MAD, relaxations and nudged elastic bands for an interstitial's hops, then single points of the smaller cell in PET-OMat (81 atoms, at least 2 paths, minima and saddles relaxed again with 321 atoms): 3.2 min on 16 vCPUs (AMD EPYC).", "The learned potential PET-MAD, finite-difference Hessian to precondition DFT's steps, 2 runs (81 atoms): 1.8 to 1.9 min each on 4 vCPUs (AMD EPYC).", "r²SCAN single point, 4 runs (81 atoms, 1 k-point, charged cell): 32 to 33 s each on 4 vCPUs (AMD EPYC), summing to 2.2 min.", "Together these used 2.6 vCPU-hours."]}}